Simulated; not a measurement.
{"fragment": "H", "formula": "H", "face": "β-Mo₂N(001)", "about": "Part of a network of reactions for the thermal atomic layer deposition of Mo2N on itself. The slab was cut from the crystal at rev-vdW-DF2's lattice (a = 4.244, c = 7.987 Å), and is 10.3 Å thick, with its lowest 67% of atoms held and Mo and N outermost. In rev-vdW-DF2 it had the lowest surface energy of 12 endings with the film's own formula, of 8 low-index faces that aren't polar, each in its smallest cell. In rev-vdW-DF2's tests of this slab with Cl, CO and an adatom, a finer k-mesh than the energies' moved an energy of adsorption by up to 0.03 eV (1.3%), a wider cell (where the site was the same) by 0.01 eV (0.4%), and more held layers by 0.01 eV (0.6%), where the percentages are of those energies' mean size. In rev-vdW-DF2 3.5% of the bulk crystal's phonon modes are imaginary, down to 125i cm⁻¹, so it may distort, though this slab didn't. By that functional's static energies this ending would take up more N wherever the film is stable, so a lone fragment here binds to a face that would probably be partly covered. Vibrations are taken on a rigid slab, so by the reduced mass the stretch of a bond to one of its N, other than H's, can be a quarter or more too low. The film is taken to be this form of the crystal, though it may grow in another, or be amorphous.", "method": "Plane-wave PAW DFT. rev-vdW-DF2 made the structures and vibrations, from starts that learned potentials proposed, and r²SCAN+rVV10, optB88-vdW and RPBE are single points on those structures. optB88-vdW is close kin to rev-vdW-DF2, so their agreement shows little, and RPBE has no dispersion, so it binds large fragments too weakly. A star marks what is adsorbed. Each fragment is alone in its cell on a clean face, where a film that grows is crowded and rough. Energies are electronic, with no zero-point energy unless they say so. The slab is Mo72N36, with its lowest 72 atoms held, in a cell of 1.08 nm² by 25 Å, with a dipole correction. Its k-mesh is 2×2 shifted for structures and 3×3 shifted for energies, which are extrapolated from a Gaussian smearing of 0.2 eV. Each energy had a search for lower electronic states. rev-vdW-DF2's also tested for a magnet, and the other methods have spin only where it found one. Free molecules and solids were relaxed in rev-vdW-DF2 too, in cells and meshes of their own, and each method has one cutoff for them and the slab. Atoms count as bonded within 1.22 times the sum of their covalent radii plus 0.1 Å, and hollows of different stacking aren't told apart. Wavenumbers are with the slab held still, so by the reduced mass the stretch of a bond to one of its atoms is too low, by up to about half where that atom is much the lighter.", "search": "The learned potential PET-MAD relaxed 32 starts, which were made by docking it at random sites. Another learned potential relaxed 48 more starts. DFT relaxed 3 of the proposed structures.", "known_errors": ["Against 9 binding energies of H, O and small molecules on Ru, Rh and Ir, derived from measurements, the mean absolute error was 0.33 eV (29% of the mean size) in rev-vdW-DF2, 0.49 (43%) in r²SCAN+rVV10, 0.33 (29%) in optB88-vdW and 0.29 (25%) in RPBE. In rev-vdW-DF2, all of them were too strong. RPBE's error is mostly that of NH₃ and two alkanes, which it binds too weakly or not at all. In rev-vdW-DF2, 7 differences between them of over 0.2 eV (0.61 on average) were 25% off, and 100% had the right sign. So rev-vdW-DF2 missed our pass mark (0.2 eV and 25%, with differences under 50% off and 85% right in sign). Trends between faces are barely tested. No measured case had a halogen, a precursor or a large ligand, or was on Mo or a compound.", "A random 75 early fragments were searched again, about three times as hard and from another seed. In rev-vdW-DF2 that found a state over 0.1 eV lower (3% of a mean formation energy) in 6 of them, by at most 0.8 eV. The larger ones among them had had about 50 to 65 starts on PET-MAD, where later ones have 112."], "formation_energy_eV": {"reaction": "0.5 H2(g) → H*", "rev-vdW-DF2": -0.47, "r²SCAN+rVV10": -0.49, "optB88-vdW": -0.4, "RPBE": -0.29, "range": "0.20 eV, 48% of their mean size (0.09 eV without RPBE)", "signs": "agree"}, "in_rev-vdW-DF2": {"bonded": "H to 4 Mo", "bonds_to_the_slab_Å": {"H1–Mo(s)": [2.12, 2.12, 2.15, 2.15]}, "bader_charge_e": -0.43, "work_function_eV": {"clean": 4.15, "with_it": 4.16}, "d_band_centre_of_the_bonded_atoms_when_clean_eV": -0.3, "largest_move_of_a_slab_atom_Å": 0.04, "wavenumbers_cm-1": "570 655 743", "poses_and_their_eV_above_it_on_the_structures_mesh": [["H to 4 Mo", 0.0], ["H to 1 Mo", 0.18]], "structure_Å": "H1 0.00 0.00 0.09; Mo(s) 1.49 1.49 -0.32; Mo(s) -1.49 -1.49 -0.32; Mo(s) 1.47 -1.48 -0.27; Mo(s) -1.47 1.48 -0.27"}, "run_times": ["a search for a fragment's poses with the learned potential PET-MAD (109 atoms): 87 s on 16 vCPUs (AMD EPYC).", "relaxations with a learned potential, and not DFT (109 atoms): 6 s on one shared H100.", "rev-vdW-DF2 relaxation of a slab, 4 runs (108 to 109 atoms): 50 to 242 s each on 16 vCPUs (AMD EPYC, Intel Xeon).", "rev-vdW-DF2 single point on a slab, with a search for lower electronic states, 3 runs (108 to 109 atoms): 35 to 473 s each on 16 vCPUs (AMD EPYC, Intel Xeon).", "r²SCAN+rVV10 single point on a slab, with a search for lower electronic states, 2 runs (108 to 109 atoms): 192 to 332 s each on 16 vCPUs (AMD EPYC, Intel Xeon).", "optB88-vdW single point on a slab, with a search for lower electronic states, 2 runs (108 to 109 atoms): 81 to 247 s each on 16 vCPUs (Intel Xeon).", "RPBE single point on a slab, with a search for lower electronic states, 2 runs (108 to 109 atoms): 168 to 180 s each on 16 vCPUs (Intel Xeon).", "rev-vdW-DF2 force constants of an adsorbate by finite differences in the DFT code (109 atoms): 292 s on 16 vCPUs (Intel Xeon)."]}